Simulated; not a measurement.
{"material": "TiCu on CdZnTe₂(110)", "family": "metallic compounds on III–V and II–VI semiconductors", "design": {"semiconductor": "CdZnTe2", "face": "(110)", "contact": "TiCu"}, "name": "TiCu on CdZnTe₂(110)", "semiconductor": "CdZnTe2", "semiconductor_face": "(110)", "contact": "TiCu", "contact_structure": "relaxed from COD 1524654", "contact_space_group": "P4/nmm", "spin": "none, so any magnetic order is left out", "terminating_element": null, "segregated_element": null, "method": "Periodic cells of alternating semiconductor and contact, each with two interfaces and its own orientation of the contact, which takes the strain. The learned potential PET-MAD chose each cell's endings and arrangement. Our DFT code then relaxed all but the semiconductor's middle in r²SCAN (PAW, 480 eV). A barrier joins r²SCAN's Fermi level to the bulk's HSE06 band edges through the electrostatic potential in that middle, with spin–orbit coupling in the valence edge. It and the interface energy are means of the cell's two interfaces. The interface energy is against the bulk semiconductor and the strained contact, whose strain energy is the learned potential's, at the chemical potentials given, which are in the middle of any range that is left free, and against the pure element for any added atoms. That with no reservoir has each cell at the potentials that favour it least, of those that the two crystals allow with the difference between the two mixed elements held as given. A relaxation has settled once its forces are under 0.12 eV/Å and the next step promises under 0.03 eV, or once they are under 0.35 eV/Å and two steps have gained under 0.03 eV.", "check_against_measurements": {"summary": "This method failed its comparison with measurements on such contacts. Against 47 published barriers of cleanly laid contacts on III–V crystals, nearly all pure metals and two on an antimony-covered face, it was 0.30 eV off (root mean square), and 0.19 eV too low on average. The difference between two contacts on one crystal was 0.22 eV off, which is worse than the 0.17 eV of predicting none, though the difference between two semiconductors under one metal did beat that. These compounds, the ordered alloys and interface energies are unchecked. So these values are this method's, and aren't known to be a real contact's.", "properties": {}}, "notes": ["every interface is clean and at 0 K; the search lets the outer 3 to 4 Å of each crystal mix, which for a reactive metal can take up most or all of the contact, as that may be only 11 Å thick", "the search is short and can miss the lowest arrangement, and the barriers have no image lowering or band bending", "the k-mesh is shifted to leave out the zone's centre, so states at a band's very edge aren't sampled; a negative barrier means that the Fermi level lies in the band, and its size is rough", "VASP supplied the band edges' small steps from the k-mesh to the true extrema, and the spin–orbit shift", "the two mixed elements' chemical potentials differ as the energies of formation of CdTe and ZnTe do, or as nearly as the contact allows", "CdZnTe₂ is an ordered crystal, which stands for the alloy with equal parts", "a parent compound's calculated gap is 0.2 to 0.4 eV too narrow, so this crystal's is probably narrower than the real alloy's", "the comparison with measurements above has no II–VI crystal; in a separate one, electron barriers on ZnS, ZnTe and CdTe were nearly 0.4 eV too low"], "caution": "Some of these results are doubtful; see the notes after them.", "electron_barrier_eV": 0.5, "hole_barrier_eV": 0.97, "hse06_band_gap_eV": 1.48, "interface_energy_J_per_m2": 0.46, "interface_energy_with_no_reservoir_J_per_m2": 0.98, "values_are": "means over the cells", "cells_without_a_result": 0, "barrier_standard_error_eV": 0.29, "barrier_standard_error_is": "from the difference between a cell's two interfaces", "chemical_potentials_against_the_elements_eV": {"Cd": -0.56, "Zn": -0.56, "Te": -0.56, "Ti": -0.15, "Cu": -0.15}, "cells": [{"contact_face": "(001)", "contact_strains_percent": [2.8, -3.9], "area_angstrom2": 57.0, "formula": "Cd10Cu24Te26Ti36Zn12", "electron_barrier_eV": 0.37, "hole_barrier_eV": 1.11, "interface_energy_J_per_m2": 0.37, "rough_electron_barriers_at_the_semiconductors_upper_and_lower_faces_from_the_field_in_its_middle_eV": [-0.18, 0.92], "k_mesh": [4, 4, 1], "largest_force_eV_per_angstrom": 0.062, "relaxation_settled": true, "thickest_mixed_layer_angstrom": 0.0, "contact_atoms": 60, "contact_atoms_over_3.6_angstrom_from_the_semiconductors": 44, "structure_from_the_learned_potential": {"lattice_angstrom": [[0.0, 6.376, 0.0], [-8.936, 0.0, 0.0], [4.073, 1.568, 41.98]], "species": ["Cu", "Cu", "Cu", "Cu", "Cu", "Cu", "Ti", "Ti", "Ti", "Ti", "Ti", "Ti", "Ti", "Ti", "Ti", "Ti", "Ti", "Ti", "Te", "Te", "Te", "Te", "Zn", "Zn", "Cd", "Te", "Cd", "Te", "Zn", "Te", "Zn", "Te", "Te", "Cd", "Te", "Cd", "Zn", "Te", "Zn", "Te", "Te", "Cd", "Te", "Cd", "Zn", "Te", "Zn", "Te", "Te", "Cd", "Te", "Cd", "Zn", "Te", "Zn", "Te", "Te", "Cd", "Te", "Cd", "Zn", "Zn", "Te", "Te", "Te", "Te", "Ti", "Ti", "Ti", "Ti", "Ti", "Ti", "Ti", "Ti", "Ti", "Ti", "Ti", "Ti", "Cu", "Cu", "Cu", "Cu", "Cu", "Cu", "Cu", "Cu", "Cu", "Cu", "Cu", "Cu", "Ti", "Ti", "Ti", "Ti", "Ti", "Ti", "Ti", "Ti", "Ti", "Ti", "Ti", "Ti", "Cu", "Cu", "Cu", "Cu", "Cu", "Cu"], "cartesian_positions_angstrom": [[-0.242, 6.025, -18.602], [-0.244, 2.933, -18.604], [-3.422, 6.02, -18.601], [-3.423, 2.936, -18.601], [-6.286, 6.003, -18.562], [-6.286, 2.959, -18.56], [-1.839, 1.286, -17.405], [-1.836, 4.472, -17.238], [-7.734, 1.293, -17.143], [-4.846, 1.288, -17.121], [-7.753, 4.481, -16.997], [-4.827, 4.479, -16.972], [-0.443, 6.192, -15.536], [-0.458, 2.745, -15.521], [-3.207, 2.766, -15.487], [-3.197, 6.188, -15.478], [-6.281, 6.223, -15.186], [-6.293, 2.739, -15.175], [-8.107, 4.457, -13.887], [-4.506, 4.48, -13.826], [-1.754, 1.231, -13.389], [-6.42, 1.43, -12.526], [-8.609, 0.077, -11.995], [-4.026, 1.019, -11.268], [-2.584, 2.929, -10.25], [-4.479, 5.037, -10.012], [-6.729, 3.309, -10.137], [-0.221, 4.802, -10.057], [-4.467, 0.033, -7.747], [-6.726, 1.498, -7.916], [-8.949, -0.026, -7.812], [-2.212, 1.469, -7.798], [-4.468, 4.912, -5.585], [-6.702, 3.188, -5.585], [-8.936, 4.912, -5.585], [-2.234, 3.188, -5.585], [-4.468, 0.0, -3.351], [-6.702, 1.464, -3.351], [-8.936, 0.0, -3.351], [-2.234, 1.464, -3.351], [-4.468, 4.912, -1.117], [-6.702, 3.188, -1.117], [-8.936, 4.912, -1.117], [-2.234, 3.188, -1.117], [-4.468, 0.0, 1.117], [-6.702, 1.464, 1.117], [-8.936, 0.0, 1.117], [-2.234, 1.464, 1.117], [-4.468, 4.912, 3.351], [-6.702, 3.188, 3.351], [-8.936, 4.912, 3.351], [-2.234, 3.188, 3.351], [-4.468, 0.0, 5.585], [-6.702, 1.464, 5.585], [-8.936, 0.0, 5.585], [-2.234, 1.464, 5.585], [-4.385, 4.813, 7.723], [-6.702, 3.184, 7.807], [-9.013, 4.823, 7.729], [-2.227, 2.946, 7.982], [-8.885, 0.055, 9.771], [-4.49, 0.043, 9.766], [-6.685, 1.422, 10.151], [-2.227, 1.326, 10.664], [-8.491, 4.397, 11.505], [-4.891, 4.396, 11.512], [-6.692, 2.687, 12.846], [-6.693, 6.195, 12.859], [-0.852, 6.187, 13.111], [-3.589, 6.182, 13.115], [-0.864, 2.704, 13.132], [-3.576, 2.703, 13.133], [-5.211, 4.454, 14.591], [-8.169, 4.456, 14.592], [-5.23, 1.257, 14.756], [-8.149, 1.258, 14.761], [-2.22, 4.448, 14.826], [-2.22, 1.25, 15.011], [-6.687, 2.933, 16.157], [-6.686, 5.969, 16.163], [-3.797, 2.91, 16.21], [-0.643, 2.912, 16.212], [-3.8, 5.987, 16.214], [-0.639, 5.986, 16.217], [-2.222, 1.263, 17.532], [-8.132, 1.264, 17.459], [-5.245, 1.263, 17.457], [-2.223, 4.451, 17.486], [-8.137, 4.449, 17.508], [-5.238, 4.449, 17.508], [-3.72, 6.044, 18.927], [-0.724, 6.044, 18.927], [-6.689, 6.05, 18.943], [-3.72, 2.852, 18.926], [-0.723, 2.853, 18.926], [-6.689, 2.846, 18.943], [-2.222, 1.269, 20.643], [-8.188, 1.264, 20.661], [-5.191, 1.264, 20.663], [-2.222, 4.442, 20.642], [-8.187, 4.448, 20.66], [-5.192, 4.448, 20.662], [-3.67, 6.046, 22.082], [-0.769, 6.046, 22.075], [-6.691, 6.047, 22.104], [-3.66, 2.86, 22.127], [-0.778, 2.86, 22.128], [-6.692, 2.858, 22.06]]}, "structure_relaxed_in_r2scan": {"lattice_angstrom": [[0.0, 6.376, 0.0], [-8.936, 0.0, 0.0], [4.074, 1.574, 41.973]], "species": ["Cu", "Cu", "Cu", "Cu", "Cu", "Cu", "Ti", "Ti", "Ti", "Ti", "Ti", "Ti", "Ti", "Ti", "Ti", "Ti", "Ti", "Ti", "Te", "Te", "Te", "Te", "Zn", "Zn", "Cd", "Te", "Cd", "Te", "Zn", "Te", "Zn", "Te", "Te", "Cd", "Te", "Cd", "Zn", "Te", "Zn", "Te", "Te", "Cd", "Te", "Cd", "Zn", "Te", "Zn", "Te", "Te", "Cd", "Te", "Cd", "Zn", "Te", "Zn", "Te", "Te", "Cd", "Te", "Cd", "Zn", "Zn", "Te", "Te", "Te", "Te", "Ti", "Ti", "Ti", "Ti", "Ti", "Ti", "Ti", "Ti", "Ti", "Ti", "Ti", "Ti", "Cu", "Cu", "Cu", "Cu", "Cu", "Cu", "Cu", "Cu", "Cu", "Cu", "Cu", "Cu", "Ti", "Ti", "Ti", "Ti", "Ti", "Ti", "Ti", "Ti", "Ti", "Ti", "Ti", "Ti", "Cu", "Cu", "Cu", "Cu", "Cu", "Cu"], "cartesian_positions_angstrom": [[-0.264, 6.018, -18.604], [-0.267, 2.919, -18.607], [-3.402, 6.009, -18.606], [-3.404, 2.925, -18.608], [-6.287, 6.001, -18.562], [-6.283, 2.94, -18.565], [-1.834, 1.278, -17.396], [-1.842, 4.46, -17.264], [-7.744, 1.291, -17.186], [-4.831, 1.279, -17.169], [-7.755, 4.466, -17.043], [-4.823, 4.467, -16.999], [-0.453, 6.19, -15.57], [-0.472, 2.731, -15.533], [-3.19, 2.736, -15.515], [-3.176, 6.184, -15.507], [-6.288, 6.216, -15.254], [-6.294, 2.707, -15.226], [-8.104, 4.462, -13.915], [-4.504, 4.456, -13.887], [-1.729, 1.214, -13.386], [-6.441, 1.429, -12.521], [-8.612, 0.055, -11.986], [-4.056, 1.062, -11.267], [-2.619, 2.933, -10.257], [-4.485, 5.085, -10.004], [-6.711, 3.332, -10.159], [-0.215, 4.79, -10.024], [-4.468, 0.064, -7.758], [-6.733, 1.518, -7.902], [-8.949, -0.018, -7.829], [-2.203, 1.481, -7.772], [-4.468, 4.912, -5.585], [-6.702, 3.188, -5.585], [-8.936, 4.912, -5.585], [-2.234, 3.188, -5.585], [-4.468, 0.0, -3.351], [-6.702, 1.464, -3.351], [-8.936, 0.0, -3.351], [-2.234, 1.464, -3.351], [-4.468, 4.912, -1.117], [-6.702, 3.188, -1.117], [-8.936, 4.912, -1.117], [-2.234, 3.188, -1.117], [-4.468, 0.0, 1.117], [-6.702, 1.464, 1.117], [-8.936, 0.0, 1.117], [-2.234, 1.464, 1.117], [-4.468, 4.912, 3.351], [-6.702, 3.188, 3.351], [-8.936, 4.912, 3.351], [-2.234, 3.188, 3.351], [-4.468, 0.0, 5.585], [-6.702, 1.464, 5.585], [-8.936, 0.0, 5.585], [-2.234, 1.464, 5.585], [-4.385, 4.834, 7.714], [-6.7, 3.214, 7.832], [-9.013, 4.838, 7.717], [-2.23, 2.958, 8.01], [-8.898, 0.06, 9.796], [-4.488, 0.057, 9.791], [-6.692, 1.441, 10.121], [-2.227, 1.39, 10.563], [-8.496, 4.412, 11.525], [-4.888, 4.412, 11.526], [-6.692, 2.665, 12.887], [-6.691, 6.192, 12.934], [-0.865, 6.17, 13.165], [-3.583, 6.171, 13.166], [-0.888, 2.701, 13.145], [-3.559, 2.701, 13.144], [-5.213, 4.444, 14.647], [-8.17, 4.442, 14.647], [-5.217, 1.263, 14.789], [-8.165, 1.264, 14.79], [-2.223, 4.443, 14.854], [-2.223, 1.247, 14.994], [-6.691, 2.908, 16.173], [-6.692, 5.985, 16.166], [-3.778, 2.9, 16.22], [-0.669, 2.901, 16.221], [-3.786, 5.991, 16.221], [-0.66, 5.99, 16.22], [-2.223, 1.256, 17.539], [-8.157, 1.259, 17.481], [-5.226, 1.259, 17.479], [-2.224, 4.45, 17.512], [-8.156, 4.447, 17.492], [-5.226, 4.447, 17.49], [-3.724, 6.04, 18.929], [-0.724, 6.04, 18.929], [-6.69, 6.043, 18.922], [-3.722, 2.856, 18.922], [-0.724, 2.856, 18.924], [-6.69, 2.853, 18.922], [-2.224, 1.259, 20.66], [-8.19, 1.26, 20.659], [-5.192, 1.261, 20.664], [-2.223, 4.449, 20.657], [-8.19, 4.448, 20.654], [-5.193, 4.448, 20.657], [-3.689, 6.041, 22.09], [-0.756, 6.042, 22.082], [-6.692, 6.041, 22.072], [-3.681, 2.856, 22.104], [-0.76, 2.855, 22.102], [-6.695, 2.856, 22.044]]}}, {"contact_face": "(101)", "contact_strains_percent": [2.8, 1.0], "area_angstrom2": 85.5, "formula": "Cd17Cu32Te42Ti40Zn18", "electron_barrier_eV": 0.64, "hole_barrier_eV": 0.84, "interface_energy_J_per_m2": 0.54, "rough_electron_barriers_at_the_semiconductors_upper_and_lower_faces_from_the_field_in_its_middle_eV": [0.84, 0.44], "k_mesh": [4, 2, 1], "largest_force_eV_per_angstrom": 0.047, "relaxation_settled": true, "thickest_mixed_layer_angstrom": 0.0, "contact_atoms": 72, "contact_atoms_over_3.6_angstrom_from_the_semiconductors": 46, "structure_from_the_learned_potential": {"lattice_angstrom": [[0.0, 6.376, 0.0], [-13.403, 0.0, 0.0], [0.838, -0.669, 41.349]], "species": ["Ti", "Ti", "Ti", "Ti", "Ti", "Ti", "Ti", "Ti", "Cu", "Cu", "Cu", "Cu", "Cu", "Cu", "Cu", "Cu", "Ti", "Ti", "Ti", "Ti", "Ti", "Ti", "Ti", "Ti", "Te", "Te", "Te", "Zn", "Te", "Zn", "Te", "Cd", "Te", "Te", "Te", "Cd", "Cd", "Zn", "Te", "Zn", "Te", "Zn", "Te", "Te", "Cd", "Te", "Cd", "Te", "Cd", "Zn", "Te", "Zn", "Te", "Zn", "Te", "Te", "Cd", "Te", "Cd", "Te", "Cd", "Zn", "Te", "Zn", "Te", "Zn", "Te", "Te", "Cd", "Te", "Cd", "Te", "Cd", "Zn", "Te", "Zn", "Te", "Zn", "Te", "Te", "Cd", "Te", "Cd", "Te", "Cd", "Zn", "Zn", "Zn", "Te", "Te", "Te", "Cd", "Te", "Cd", "Te", "Te", "Te", "Zn", "Te", "Te", "Te", "Ti", "Ti", "Ti", "Ti", "Ti", "Ti", "Ti", "Ti", "Cu", "Cu", "Cu", "Cu", "Cu", "Cu", "Cu", "Cu", "Ti", "Ti", "Ti", "Ti", "Ti", "Ti", "Ti", "Ti", "Cu", "Cu", "Cu", "Cu", "Cu", "Cu", "Cu", "Cu", "Ti", "Ti", "Ti", "Ti", "Ti", "Ti", "Ti", "Ti", "Cu", "Cu", "Cu", "Cu", "Cu", "Cu", "Cu", "Cu"], "cartesian_positions_angstrom": [[-5.919, 5.287, -17.812], [-12.629, 5.302, -17.795], [-5.961, 2.112, -17.783], [-12.643, 2.11, -17.75], [-3.701, 0.56, -17.21], [-3.694, 3.642, -17.202], [-10.377, 0.52, -17.181], [-10.376, 3.718, -17.193], [-1.755, 5.292, -16.627], [-8.438, 2.141, -16.493], [-1.677, 2.101, -16.462], [-8.424, 5.287, -16.447], [-6.51, 0.584, -15.886], [-6.506, 3.634, -15.858], [-13.223, 3.704, -15.827], [-13.199, 0.526, -15.818], [-4.386, 5.287, -15.196], [-11.211, 2.155, -15.085], [-11.053, 5.309, -15.042], [-4.521, 2.098, -14.902], [-2.185, 0.448, -14.536], [-2.211, 3.722, -14.51], [-8.853, 0.64, -14.373], [-8.903, 3.645, -14.303], [-6.703, 5.318, -13.758], [-0.025, 5.255, -13.617], [-6.828, 2.119, -12.912], [-3.691, 5.422, -12.582], [-10.558, 2.017, -12.485], [-9.91, 5.443, -12.401], [-2.783, 2.036, -12.429], [-6.726, 3.163, -10.222], [-13.382, 5.032, -10.082], [-4.497, 4.955, -10.074], [-8.935, 4.948, -9.963], [-2.172, 3.364, -9.806], [-11.229, 3.316, -9.784], [-8.908, 0.056, -7.76], [-11.184, 1.418, -7.784], [-4.488, 0.038, -7.803], [-6.697, 1.528, -7.902], [-13.409, -0.073, -7.812], [-2.228, 1.434, -7.811], [-8.936, 4.912, -5.585], [-11.169, 3.188, -5.585], [-4.468, 4.912, -5.585], [-6.702, 3.188, -5.585], [-13.403, 4.912, -5.585], [-2.234, 3.188, -5.585], [-8.936, 0.0, -3.351], [-11.169, 1.464, -3.351], [-4.468, 0.0, -3.351], [-6.702, 1.464, -3.351], [-13.403, 0.0, -3.351], [-2.234, 1.464, -3.351], [-8.936, 4.912, -1.117], [-11.169, 3.188, -1.117], [-4.468, 4.912, -1.117], [-6.702, 3.188, -1.117], [-13.403, 4.912, -1.117], [-2.234, 3.188, -1.117], [-8.936, 0.0, 1.117], [-11.169, 1.464, 1.117], [-4.468, 0.0, 1.117], [-6.702, 1.464, 1.117], [-13.403, 0.0, 1.117], [-2.234, 1.464, 1.117], [-8.936, 4.912, 3.351], [-11.169, 3.188, 3.351], [-4.468, 4.912, 3.351], [-6.702, 3.188, 3.351], [-13.403, 4.912, 3.351], [-2.234, 3.188, 3.351], [-8.936, 0.0, 5.585], [-11.169, 1.464, 5.585], [-4.468, 0.0, 5.585], [-6.702, 1.464, 5.585], [-13.403, 0.0, 5.585], [-2.234, 1.464, 5.585], [-8.955, 4.779, 7.686], [-11.159, 3.02, 7.968], [-4.459, 4.993, 7.831], [-6.603, 3.149, 7.82], [-13.383, 4.859, 7.799], [-2.291, 3.192, 7.867], [-13.347, 0.387, 9.59], [-8.942, 0.009, 9.775], [-4.445, 0.149, 10.082], [-6.791, 1.503, 10.12], [-2.195, 1.622, 10.268], [-11.093, 1.446, 10.33], [-7.606, 4.278, 10.984], [-4.803, 4.505, 11.753], [-2.445, 2.91, 13.025], [-8.556, 6.251, 13.593], [-8.61, 3.073, 13.59], [-1.996, 6.108, 13.623], [-5.512, 4.964, 14.211], [-12.139, 4.593, 14.246], [-12.147, 1.427, 14.254], [-5.4, 1.541, 14.274], [-9.629, 4.674, 15.546], [-9.613, 1.472, 15.545], [-2.915, 1.406, 15.562], [-2.866, 4.475, 15.602], [-0.495, 3.002, 15.952], [-7.054, 3.099, 15.975], [-0.406, 6.185, 15.971], [-7.071, 6.264, 16.019], [-5.152, 4.65, 16.766], [-11.883, 1.468, 16.877], [-11.884, 4.579, 16.882], [-5.143, 1.471, 16.898], [-9.994, 6.243, 17.539], [-3.274, 6.189, 17.538], [-9.972, 3.046, 17.549], [-3.278, 3.024, 17.597], [-7.95, 1.466, 18.133], [-1.256, 4.616, 18.147], [-1.26, 1.426, 18.147], [-7.97, 4.649, 18.147], [-5.736, 3.065, 18.782], [-5.737, 6.222, 18.781], [-12.441, 6.212, 18.785], [-12.447, 3.025, 18.797], [-3.716, 1.415, 19.454], [-10.422, 1.446, 19.444], [-3.707, 4.642, 19.466], [-10.416, 4.635, 19.453], [-1.848, 3.033, 20.162], [-8.553, 3.032, 20.162], [-1.839, 6.213, 20.174], [-8.553, 6.248, 20.158], [-13.262, 1.436, 20.902], [-6.569, 1.444, 20.918], [-13.261, 4.625, 20.922], [-6.566, 4.638, 20.906], [-4.285, 3.031, 21.428], [-10.981, 3.029, 21.445], [-4.287, 6.216, 21.441], [-10.982, 6.23, 21.444], [-2.286, 1.439, 22.106], [-8.962, 1.441, 22.156], [-2.276, 4.619, 22.149], [-8.992, 4.641, 22.116], [-0.408, 2.998, 22.91], [-7.12, 3.072, 22.933], [-0.411, 6.253, 22.909], [-7.114, 6.195, 22.956]]}, "structure_relaxed_in_r2scan": {"lattice_angstrom": [[0.0, 6.376, 0.0], [-13.403, 0.0, 0.0], [0.811, -0.653, 41.338]], "species": ["Ti", "Ti", "Ti", "Ti", "Ti", "Ti", "Ti", "Ti", "Cu", "Cu", "Cu", "Cu", "Cu", "Cu", "Cu", "Cu", "Ti", "Ti", "Ti", "Ti", "Ti", "Ti", "Ti", "Ti", "Te", "Te", "Te", "Zn", "Te", "Zn", "Te", "Cd", "Te", "Te", "Te", "Cd", "Cd", "Zn", "Te", "Zn", "Te", "Zn", "Te", "Te", "Cd", "Te", "Cd", "Te", "Cd", "Zn", "Te", "Zn", "Te", "Zn", "Te", "Te", "Cd", "Te", "Cd", "Te", "Cd", "Zn", "Te", "Zn", "Te", "Zn", "Te", "Te", "Cd", "Te", "Cd", "Te", "Cd", "Zn", "Te", "Zn", "Te", "Zn", "Te", "Te", "Cd", "Te", "Cd", "Te", "Cd", "Zn", "Zn", "Zn", "Te", "Te", "Te", "Cd", "Te", "Cd", "Te", "Te", "Te", "Zn", "Te", "Te", "Te", "Ti", "Ti", "Ti", "Ti", "Ti", "Ti", "Ti", "Ti", "Cu", "Cu", "Cu", "Cu", "Cu", "Cu", "Cu", "Cu", "Ti", "Ti", "Ti", "Ti", "Ti", "Ti", "Ti", "Ti", "Cu", "Cu", "Cu", "Cu", "Cu", "Cu", "Cu", "Cu", "Ti", "Ti", "Ti", "Ti", "Ti", "Ti", "Ti", "Ti", "Cu", "Cu", "Cu", "Cu", "Cu", "Cu", "Cu", "Cu"], "cartesian_positions_angstrom": [[-5.875, 5.273, -17.787], [-12.606, 5.286, -17.769], [-5.9, 2.096, -17.805], [-12.605, 2.095, -17.748], [-3.656, 0.555, -17.2], [-3.651, 3.625, -17.193], [-10.356, 0.494, -17.156], [-10.352, 3.714, -17.181], [-1.731, 5.28, -16.588], [-8.414, 2.122, -16.5], [-1.608, 2.091, -16.453], [-8.409, 5.265, -16.451], [-6.51, 0.625, -15.9], [-6.509, 3.562, -15.886], [-13.196, 3.658, -15.816], [-13.173, 0.54, -15.808], [-4.362, 5.276, -15.19], [-11.188, 2.143, -15.049], [-11.046, 5.281, -15.019], [-4.557, 2.097, -14.882], [-2.205, 0.488, -14.539], [-2.216, 3.674, -14.51], [-8.832, 0.654, -14.397], [-8.863, 3.574, -14.325], [-6.749, 5.279, -13.928], [-0.055, 5.266, -13.705], [-6.807, 2.066, -12.827], [-3.619, 5.428, -12.619], [-10.512, 1.975, -12.459], [-9.886, 5.432, -12.431], [-2.796, 2.037, -12.417], [-6.738, 3.176, -10.226], [-13.41, 5.018, -10.096], [-4.534, 5.015, -10.12], [-8.968, 4.956, -9.986], [-2.247, 3.408, -9.786], [-11.248, 3.323, -9.775], [-8.914, 0.063, -7.77], [-11.196, 1.418, -7.783], [-4.499, 0.039, -7.817], [-6.705, 1.538, -7.897], [-13.422, -0.079, -7.827], [-2.236, 1.442, -7.819], [-8.936, 4.912, -5.585], [-11.169, 3.188, -5.585], [-4.468, 4.912, -5.585], [-6.702, 3.188, -5.585], [-13.403, 4.912, -5.585], [-2.234, 3.188, -5.585], [-8.936, 0.0, -3.351], [-11.169, 1.464, -3.351], [-4.468, 0.0, -3.351], [-6.702, 1.464, -3.351], [-13.403, 0.0, -3.351], [-2.234, 1.464, -3.351], [-8.936, 4.912, -1.117], [-11.169, 3.188, -1.117], [-4.468, 4.912, -1.117], [-6.702, 3.188, -1.117], [-13.403, 4.912, -1.117], [-2.234, 3.188, -1.117], [-8.936, 0.0, 1.117], [-11.169, 1.464, 1.117], [-4.468, 0.0, 1.117], [-6.702, 1.464, 1.117], [-13.403, 0.0, 1.117], [-2.234, 1.464, 1.117], [-8.936, 4.912, 3.351], [-11.169, 3.188, 3.351], [-4.468, 4.912, 3.351], [-6.702, 3.188, 3.351], [-13.403, 4.912, 3.351], [-2.234, 3.188, 3.351], [-8.936, 0.0, 5.585], [-11.169, 1.464, 5.585], [-4.468, 0.0, 5.585], [-6.702, 1.464, 5.585], [-13.403, 0.0, 5.585], [-2.234, 1.464, 5.585], [-8.954, 4.774, 7.665], [-11.146, 3.006, 7.985], [-4.449, 4.974, 7.811], [-6.62, 3.148, 7.838], [-13.372, 4.844, 7.791], [-2.284, 3.175, 7.89], [-13.314, 0.373, 9.581], [-8.913, -0.054, 9.8], [-4.432, 0.127, 10.067], [-6.77, 1.482, 10.104], [-2.156, 1.593, 10.268], [-11.068, 1.416, 10.324], [-7.595, 4.233, 11.054], [-4.787, 4.513, 11.781], [-2.462, 2.889, 13.051], [-8.598, 6.228, 13.646], [-8.705, 3.068, 13.637], [-2.021, 6.114, 13.664], [-5.509, 5.039, 14.212], [-12.199, 4.597, 14.308], [-12.196, 1.434, 14.302], [-5.43, 1.556, 14.286], [-9.641, 4.67, 15.548], [-9.654, 1.455, 15.531], [-2.902, 1.409, 15.601], [-2.849, 4.47, 15.625], [-0.423, 3.003, 15.958], [-7.078, 3.089, 15.985], [-0.318, 6.206, 15.97], [-7.085, 6.275, 16.039], [-5.165, 4.655, 16.749], [-11.858, 1.477, 16.92], [-11.858, 4.584, 16.924], [-5.137, 1.471, 16.913], [-9.999, 6.245, 17.547], [-3.292, 6.184, 17.523], [-9.971, 3.041, 17.552], [-3.295, 3.03, 17.59], [-7.966, 1.47, 18.161], [-1.257, 4.632, 18.143], [-1.265, 1.423, 18.134], [-7.987, 4.648, 18.156], [-5.744, 3.076, 18.782], [-5.742, 6.218, 18.782], [-12.428, 6.218, 18.8], [-12.444, 3.031, 18.813], [-3.721, 1.414, 19.438], [-10.421, 1.453, 19.459], [-3.704, 4.645, 19.445], [-10.416, 4.629, 19.456], [-1.841, 3.036, 20.145], [-8.547, 3.037, 20.188], [-1.831, 6.214, 20.172], [-8.553, 6.245, 20.177], [-13.262, 1.442, 20.923], [-6.568, 1.444, 20.914], [-13.268, 4.624, 20.936], [-6.577, 4.644, 20.92], [-4.28, 3.043, 21.406], [-10.975, 3.036, 21.453], [-4.278, 6.212, 21.42], [-10.98, 6.229, 21.45], [-2.29, 1.446, 22.098], [-8.969, 1.436, 22.176], [-2.276, 4.618, 22.157], [-8.991, 4.648, 22.146], [-0.401, 3.01, 22.934], [-7.107, 3.072, 22.935], [-0.408, 6.247, 22.928], [-7.101, 6.191, 22.965]]}}], "notes_on_the_results": {"notes": ["in cells 1 and 2 the two interfaces together are rich in the semiconductor's anions, as the search could choose among a face's endings and add atoms; a real contact with fewer to draw on could have another barrier", "at electron barriers under 0.16 eV the Fermi level is inside r²SCAN's own conduction band, whose electrons may hold the barrier up", "the search could add or remove atoms at the chemical potentials given, as if from a reservoir, and the interface energy includes what that gained; had the two crystals been their only source, with pure elements left over or the alloy's proportions shifted, the same cells would give 0.98 J/m², or less if those elements reacted in turn"]}, "run_times": ["structure search with the learned potential PET-MAD, 3 runs (104 to 149 atoms): 811 to 841 s each on 16 vCPUs (AMD EPYC).", "r²SCAN relaxation in our DFT code, 2 runs (108 to 149 atoms): 146 to 451 s each on 16 vCPUs (Intel Xeon).", "r²SCAN single point in our DFT code (108 atoms): 1,528 s on 16 vCPUs (AMD EPYC).", "r²SCAN single point in our DFT code (149 atoms): 97 s on 60 vCPUs (AMD EPYC)."]}